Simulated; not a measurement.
{"formula": "CaHfRh", "space_group": "P4/nmm", "property": "optical response and colour of a metal", "method": {"name": "r²SCAN", "program": "dft", "known_error": "In our tests on 21 metals, its reflectance near 633 nm missed the measured one by 4 percentage points in the median, but by 19 to 28 in copper, TiN and AuAl₂, and in an earlier test by 38 in VN."}, "notes": ["The spectrum is that of independent particles, without local fields or spin–orbit coupling. The free electrons' damping isn't calculated, but taken as 0.1 eV. The transitions between bands are smeared by 0.1 eV, and their lifetimes, which would smooth peaks and dips, are left out.", "A reflectance is a flat surface's at normal incidence, and the colour is that of its mirror reflection in daylight. They and ε are means over polarisations. The film is free-standing and has that mean ε, and the sunlight is AM1.5G. The sphere is far smaller than the wavelength, and a value for a range is a mean over photon energy. The dip is the lowest clear local minimum from 390 to 750 nm, and its place is only rough.", "The lowest plasmon is taken as the first energy at which ε₁ rises through zero with an ε₂ under 2, or under 5 if that zero is sharp. The strongest peak of energy loss can lie far higher. Over 8 eV ε₁ often grazes zero, so the plasmon can be many eV wide, and another zero could have counted. Its energy hasn't been tested against measurement."], "values": {"unscreened_plasma_energy_of_free_electrons_eV": 3.04, "least_unscreened_plasma_energy_over_polarisations_eV": 2.05, "polarisation_of_plasmon_and_onset": "across c", "lowest_plasmon_eV": 12.03, "interband_onset_eV": null, "reflectance_percent": {"450 nm": 39, "550 nm": 44, "633 nm": 57, "650 nm": 57}, "permittivity_at_633_nm": {"ε1": -2.2, "ε2": 16}, "dip_in_reflectance": {"wavelength_nm": 520, "reflectance_percent": 38}, "interband_ε2": {"0.5 eV": 28, "0.75 eV": 16, "1 eV": 14, "1.25 eV": 22, "1.5 eV": 25, "2 eV": 15, "3 eV": 11, "5 eV": 7.1}, "plasmonic_quality_−ε1/ε2_at_633_nm": 0.13, "colour_CIELAB": {"L*": 74, "a*": 10, "b*": 8, "C*": 13}, "sunlight_absorbed_by_an_opaque_piece_percent": 50, "daylight_through_a_10_nm_film_percent": 36, "width_of_hyperbolic_range_eV": 0.0, "absorption_of_a_small_sphere_in_water_um2_per_um3": {"400 to 700 nm": 19, "700 to 1350 nm": 5.3}, "mean_interband_ε2_from_800_to_2500_nm": 19}, "structure": {"origin_choice": 2, "cell": {"a": 4.499, "c": 7.261}, "sites": [["Ca", "2c", 0.25, 0.25, 0.3655], ["Hf", "2a", 0.75, 0.25, 0], ["Rh", "2c", 0.25, 0.25, 0.8097]], "relaxed_in": "r²SCAN", "starting_structure": "a calculated one from the Alexandria database"}, "ground_state": {"method": "r²SCAN", "program": "dft", "energy_above_hull_meV_per_atom": 87, "magnetic_order": "none"}, "notes_on_the_results": {"notes": ["The free electrons' plasma energy is 3.04 eV (3.4 across c and 2.1 along c). The plasmon is given for light polarised across c, where the crystal conducts best. That polarisation's ε₁ first rises through zero at 0.91 eV, but with an ε₂ of 14 that is too damped to count as a plasmon. The lowest zero that is sharp, or has little loss, is the plasmon at 12.03 eV.", "Up to 8 eV, the mean ε₂ of the transitions between bands has local peaks of 25 at 1.5 eV and 11 at 4.0 eV. For light polarised across c, the ε₂ of the transitions between bands is already over 1 at 0.3 eV, the lowest energy that is looked at, so no onset is given. A clear window, in which it stays under 1 just above the plasmon, is looked for only where the plasmon lies under 5 eV.", "At 633 nm, by axis, ε is −6.8 + 14i across c and 7.0 + 22i along c. Depending on the polarisation, it reflects 60% across c and 51% along c, a contrast of 9 points.", "Between 0.5 and 5 eV, a small sphere of it in water absorbs with its most prominent peak at 3.52 eV, where its cross-section for each volume is 41 μm² per μm³ and ε is −1.3 + 7.1i for the polarisation that absorbs most. By 5 eV that cross-section has risen further, to 72. The sphere's plasmon needs ε₁ near −3.5 and a small ε₂.", "From 0.35 eV to 0.90 eV, ε₁ is negative for one polarisation and positive for another, and that is the widest of several such stretches. But to count as hyperbolic it has to be larger in size than ε₂ in both, and no such range is 0.05 eV wide. Within that stretch it comes nearest at 0.56 eV, where ε is −40 + 30i across c and 17 + 24i along c."]}, "run_times": {"this_property": ["r²SCAN single point with independent-particle optics (6 atoms, 384 k-points, 192-point k-mesh for the optics, 126 bands, k·p interpolation between the k-points): 87 s on 4 vCPUs (AMD EPYC)."]}}